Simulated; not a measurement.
{"formula": "NaH3Se2O6", "space_group": "P2_1/c", "property": "the gap and the moments in a hybrid functional", "method": {"name": "a hybrid functional, starting from the crystal as relaxed in r²SCAN", "program": "dft", "settings": {"hybrid": "r2SCAN0"}, "run_in": "r²SCAN0", "as_run": ["The DFT code calculated the crystal as relaxed in r²SCAN, with no atom moved, in r²SCAN0, which has 25% exact exchange at every range, with the rest of exchange and correlation from r²SCAN."], "in_general": "Bands and any moments are made self-consistent in the hybrid from the ground state's magnetic order, with atoms held and without spin–orbit coupling. The less a crystal screens, the more exact exchange it needs. In our tests against 125 nonmagnetic solids' measured gaps, HSE06 was mostly nearer where PBE0 gave under 5 eV, which averaged 0.5 too wide. PBE0 was nearer above. Beyond 6.5 eV both fell short. The DFT code gives the levels and the moments, and our own scripts find the band edges among them.", "caveats": ["In the real crystal, each H lies in one of two places at random. Here a third of them lie midway between those places, and the rest in one of them."]}, "notes": ["The DFT code calculated the crystal as relaxed in r²SCAN, with no atom moved, in r²SCAN0, which has 25% exact exchange at every range, with the rest of exchange and correlation from r²SCAN."], "values": {"band_gap_by_r²SCAN0_in_eV": 6.82}, "structure": {"cell": {"a": 5.804, "b": 4.853, "c": 11.564, "beta": 118.19}, "sites": [["Na", "2a", 0, 0, 0], ["H", "2b", 0.5, 0, 0], ["H", "4e", 0.2774, 0.0424, 0.6653], ["Se", "4e", 0.3274, 0.6195, 0.832], ["O", "4e", 0.1463, 0.7089, 0.1936], ["O", "4e", 0.332, 0.6741, 0.4531], ["O", "4e", 0.3519, 0.2099, 0.6415]], "relaxed_in": "r²SCAN", "starting_structure": "a calculated one from the Materials Cloud three-dimensional crystals database, as copied in the data set Massive Atomic Diversity"}, "notes_on_the_results": {"notes": ["Band gap (r²SCAN0): 6.82 eV, indirect, from the zone-boundary point k = (0, 0.5, 0.5) to a point near k = (0.5, 0.2, 0). The least direct gap is 6.98 eV, at a point near k = (0.5, 0.24, 0). r²SCAN's own gap is 4.75 eV, and its least direct gap is 4.90 eV. Here k is in the reciprocal axes of the conventional cell."]}, "run_times": {"this_calculation": ["r²SCAN0 single point with band energies (24 atoms, 16 k-points, bands at 6 k-points): 18 s on 16 vCPUs (AMD EPYC)."]}}